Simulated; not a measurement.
{"material": "AlN/Al₀.₂₅Ga₀.₇₅N on AlN(0001)", "family": "junctions of wurtzite nitrides and oxides", "design": {"substrate": "AlN", "face": "0001", "first": "AlN", "second": "Al0.25Ga0.75N"}, "junction": "AlN/Al₀.₂₅Ga₀.₇₅N on AlN(0001)", "substrate": "AlN", "face": "0001", "method": "VASP. Each layer is strained to the substrate's lattice and relaxed in r²SCAN+rVV10. Its band edges are HSE06's, plus the shift that spin–orbit coupling gives the valence edge in r²SCAN. A superlattice of the two, relaxed in r²SCAN, lines them up. An alloy's conduction edge is the centre of its lowest unfolded valley.", "check_against_measurements": {"summary": "Against ten measured wurtzite junctions, all with GaN or ZnO as one side, changes in the barrier for holes were worse than predicting none. That comes from ScAlN on GaN, which missed a second-hand value (Jin et al., 2020, as quoted by Lonergan et al., 2026) by 0.79 eV. Our DFT code gives the same barrier within 0.01, and the cause is unchecked. Scandium was left out of these rules after that was seen. The other nine missed by 0.07 on average, where their measured barriers average only 0.11 and none is over 0.25, so they miss the bar too. Of four barriers for electrons, two came out at about half the measured value, and one at over twice it. Larger barriers are unchecked, and the gaps weren't scored.", "properties": {"barrier for electrons": {"bar": "missed, with only four measured junctions against the six needed, which were 0.18 eV off on barriers that average 0.33", "least_change_taken_as_resolved": "0.35 eV"}, "barrier for holes": {"bar": "missed, with an error in a change of 0.25 eV, or 0.09 without one junction with scandium, where predicting no change has 0.17 and the bar is half of that", "least_change_taken_as_resolved": "0.35 eV"}}, "failed": {"barrier for holes, counting one junction with scandium, which was then left out of the family": "an error in a change of 0.25 eV, against a bar of 0.09 and 0.17 for predicting no change"}}, "limits": "The atoms are at rest and the interfaces abrupt. Each layer is taken as coherent and uniform, whether or not it could be grown so. This method's gaps are mostly too small, by up to about 0.3 eV in cubic III–V compounds, 0.5 in cubic II–VI ones and 0.9 in ZnO, so it can close a narrow gap that is really open. On this polar face the layers' polarisation gives them fields. The barriers are the steps at the interfaces, without those. An alloy's small cell can split its top valence bands without any strain, which lifts its valence edge. The small cell also mixes the valleys, so the conduction edge can lie 0.3 eV above the cell's lowest level, and is then uncertain by about 0.1. The line-up is the mean over two cuts of the alloy's cell, of which the first is shown.", "definition": "A barrier is the step in energy that a carrier meets in passing from the first layer into the second, as the mean of the superlattice's two interfaces. For electrons it is the second layer's conduction edge less the first's, and for holes the first layer's valence edge less the second's.", "barriers_eV": {"HSE06": {"electrons": -1.143, "holes": -0.637}, "HSE06 with spin–orbit coupling": {"electrons": -1.143, "holes": -0.637}}, "alignment_as_calculated": "of type I, with both carriers in the second layer", "fields_along_0001_in_the_superlattices_layers_MV_per_cm": [4.9, -4.6], "first_layer": {"material": "AlN", "cell": "four atoms", "unstrained_a_by_Vegards_law_A": 3.102, "mean_strain_in_plane_percent": 0.0, "strain_along_growth_axis_percent": 0.0, "mean_tensile_stress_in_plane_GPa": 0.0, "mean_bond_lengths_A": {"Al–N": 1.888}, "band_gap_eV": {"HSE06": 5.637, "HSE06 with spin–orbit coupling": 5.636}, "HSE06_valleys_above_conduction_edge_eV": {"Γ": [-0.0], "U": [0.67, 0.67, 0.67], "K": [0.71], "M": [1.55, 1.55, 1.55]}, "r2SCAN_splitting_of_top_two_valence_bands_eV": 0.223, "structure_before_relaxing": {"cell_A": [[3.102, 0.0, 0.0], [-1.551, 2.686, 0.0], [0.0, 0.0, 4.97]], "symbols": ["Al", "N", "Al", "N"], "positions_A": [[-0.0, 1.791, 1.242], [-0.0, 1.791, 3.106], [1.551, 0.895, 3.728], [1.551, 0.895, 0.621]]}, "structure_after_relaxing": {"cell_A": [[3.102, 0.0, 0.0], [-1.551, 2.686, 0.0], [0.0, 0.0, 4.97]], "symbols": ["Al", "N", "Al", "N"], "positions_A": [[0.0, 1.791, 1.226], [-0.0, 1.791, 3.123], [1.551, 0.895, 3.711], [1.551, 0.895, 0.638]]}}, "second_layer": {"material": "Al0.25Ga0.75N", "cell": "one special quasirandom structure of 32 atoms", "unstrained_a_by_Vegards_law_A": 3.162, "mean_strain_in_plane_percent": -1.9, "strain_along_growth_axis_percent": 1.06, "mean_tensile_stress_in_plane_GPa": -9.1, "mean_bond_lengths_A": {"Al–N": 1.876, "Ga–N": 1.927}, "band_gap_eV": {"HSE06": 3.856, "HSE06 with spin–orbit coupling": 3.856}, "HSE06_valleys_above_conduction_edge_eV": {"Γ": [0.0], "U": [1.67, 1.66, 1.65], "K": [2.16], "M": [2.83, 2.79, 2.8]}, "r2SCAN_splitting_of_top_two_valence_bands_by_strain_and_the_cells_low_symmetry_eV": 0.017, "structure_before_relaxing": {"cell_A": [[6.204, 0.0, 0.0], [-3.102, 5.373, 0.0], [0.0, 0.0, 10.375]], "symbols": ["Al", "N", "Ga", "N", "Ga", "N", "Ga", "N", "Ga", "N", "Al", "N", "Ga", "N", "Ga", "N", "Ga", "N", "Ga", "N", "Al", "N", "Ga", "N", "Ga", "N", "Ga", "N", "Al", "N", "Ga", "N"], "positions_A": [[-0.0, 1.791, 1.297], [-0.0, 1.791, 3.242], [1.551, 0.895, 3.89], [1.551, 0.895, 0.648], [-0.0, 1.791, 6.484], [-0.0, 1.791, 8.429], [1.551, 0.895, 9.078], [1.551, 0.895, 5.836], [-1.551, 4.477, 1.297], [-1.551, 4.477, 3.242], [-0.0, 3.582, 3.89], [-0.0, 3.582, 0.648], [-1.551, 4.477, 6.484], [-1.551, 4.477, 8.429], [-0.0, 3.582, 9.078], [-0.0, 3.582, 5.836], [3.102, 1.791, 1.297], [3.102, 1.791, 3.242], [4.653, 0.895, 3.89], [4.653, 0.895, 0.648], [3.102, 1.791, 6.484], [3.102, 1.791, 8.429], [4.653, 0.895, 9.078], [4.653, 0.895, 5.836], [1.551, 4.477, 1.297], [1.551, 4.477, 3.242], [3.102, 3.582, 3.89], [3.102, 3.582, 0.648], [1.551, 4.477, 6.484], [1.551, 4.477, 8.429], [3.102, 3.582, 9.078], [3.102, 3.582, 5.836]]}, "structure_after_relaxing": {"cell_A": [[6.204, 0.0, 0.0], [-3.102, 5.373, 0.0], [0.0, 0.0, 10.365]], "symbols": ["Al", "N", "Ga", "N", "Ga", "N", "Ga", "N", "Ga", "N", "Al", "N", "Ga", "N", "Ga", "N", "Ga", "N", "Ga", "N", "Al", "N", "Ga", "N", "Ga", "N", "Ga", "N", "Al", "N", "Ga", "N"], "positions_A": [[-0.002, 1.793, 1.306], [-0.004, 1.829, 3.203], [1.545, 0.9, 3.894], [1.516, 0.914, 0.665], [0.0, 1.798, 6.476], [0.0, 1.793, 8.41], [1.554, 0.9, 9.08], [1.584, 0.917, 5.835], [-1.55, 4.475, 1.313], [-1.522, 4.456, 3.264], [0.001, 3.575, 3.888], [0.002, 3.544, 0.659], [-1.541, 4.475, 6.475], [-1.545, 4.478, 8.415], [0.008, 3.583, 9.082], [0.035, 3.599, 5.776], [3.104, 1.791, 1.302], [3.104, 1.794, 3.235], [4.657, 0.898, 3.906], [4.688, 0.912, 0.654], [3.104, 1.79, 6.479], [3.102, 1.787, 8.366], [4.65, 0.891, 9.067], [4.621, 0.878, 5.858], [1.549, 4.478, 1.316], [1.52, 4.459, 3.258], [3.099, 3.582, 3.92], [3.099, 3.584, 0.631], [1.544, 4.475, 6.464], [1.545, 4.477, 8.354], [3.094, 3.58, 9.054], [3.07, 3.562, 5.87]]}}, "superlattice_before_relaxing": {"cell_A": [[6.204, 0.0, 0.0], [-3.102, 5.373, 0.0], [0.0, 0.0, 30.458]], "symbols": ["Al", "N", "Al", "N", "Al", "N", "Al", "N", "Al", "N", "Al", "N", "Al", "N", "Al", "N", "Al", "N", "Al", "N", "Al", "N", "Al", "N", "Al", "N", "Al", "N", "Al", "N", "Al", "N", "Al", "N", "Al", "N", "Al", "N", "Al", "N", "Al", "N", "Al", "N", "Al", "N", "Al", "N", "Al", "N", "Ga", "N", "Ga", "N", "Ga", "N", "Ga", "N", "Al", "N", "Ga", "N", "Ga", "N", "Ga", "N", "Ga", "N", "Al", "N", "Ga", "N", "Ga", "N", "Ga", "N", "Al", "N", "Ga", "N", "Al", "N", "Ga", "N", "Ga", "N", "Al", "N", "Ga", "N", "Ga", "N", "Ga", "N", "Ga", "N"], "positions_A": [[-0.0, 1.791, 1.226], [-0.0, 1.791, 3.123], [1.551, 0.895, 3.711], [1.551, 0.895, 0.638], [-0.0, 1.791, 6.196], [-0.0, 1.791, 8.093], [1.551, 0.895, 8.681], [1.551, 0.895, 5.608], [-0.0, 1.791, 11.166], [-0.0, 1.791, 13.063], [1.551, 0.895, 13.651], [1.551, 0.895, 10.578], [-1.551, 4.477, 1.226], [-1.551, 4.477, 3.123], [-0.0, 3.582, 3.711], [-0.0, 3.582, 0.638], [-1.551, 4.477, 6.196], [-1.551, 4.477, 8.093], [-0.0, 3.582, 8.681], [-0.0, 3.582, 5.608], [-1.551, 4.477, 11.166], [-1.551, 4.477, 13.063], [-0.0, 3.582, 13.651], [-0.0, 3.582, 10.578], [3.102, 1.791, 1.226], [3.102, 1.791, 3.123], [4.653, 0.895, 3.711], [4.653, 0.895, 0.638], [3.102, 1.791, 6.196], [3.102, 1.791, 8.093], [4.653, 0.895, 8.681], [4.653, 0.895, 5.608], [3.102, 1.791, 11.166], [3.102, 1.791, 13.063], [4.653, 0.895, 13.651], [4.653, 0.895, 10.578], [1.551, 4.477, 1.226], [1.551, 4.477, 3.123], [3.102, 3.582, 3.711], [3.102, 3.582, 0.638], [1.551, 4.477, 6.196], [1.551, 4.477, 8.093], [3.102, 3.582, 8.681], [3.102, 3.582, 5.608], [1.551, 4.477, 11.166], [1.551, 4.477, 13.063], [3.102, 3.582, 13.651], [3.102, 3.582, 10.578], [-0.002, 1.793, 16.216], [-0.004, 1.829, 18.114], [1.545, 0.9, 18.804], [1.516, 0.914, 15.575], [0.0, 1.798, 21.387], [0.0, 1.793, 23.32], [1.554, 0.9, 23.99], [1.584, 0.917, 20.746], [-1.55, 4.475, 16.224], [-1.522, 4.456, 18.174], [0.001, 3.575, 18.798], [0.002, 3.544, 15.57], [-1.541, 4.475, 21.385], [-1.545, 4.478, 23.326], [0.008, 3.583, 23.992], [0.035, 3.599, 20.687], [3.104, 1.791, 16.212], [3.104, 1.794, 18.145], [4.657, 0.898, 18.816], [4.688, 0.912, 15.565], [3.104, 1.79, 21.389], [3.102, 1.787, 23.276], [4.65, 0.891, 23.977], [4.621, 0.878, 20.768], [1.549, 4.478, 16.226], [1.52, 4.459, 18.169], [3.099, 3.582, 18.831], [3.099, 3.584, 15.541], [1.544, 4.475, 21.375], [1.545, 4.477, 23.264], [3.094, 3.58, 23.965], [3.07, 3.562, 20.78], [-0.002, 1.793, 26.581], [-0.004, 1.829, 28.479], [1.545, 0.9, 29.169], [1.516, 0.914, 25.94], [-1.55, 4.475, 26.588], [-1.522, 4.456, 28.539], [0.001, 3.575, 29.163], [0.002, 3.544, 25.935], [3.104, 1.791, 26.577], [3.104, 1.794, 28.51], [4.657, 0.898, 29.181], [4.688, 0.912, 25.929], [1.549, 4.478, 26.591], [1.52, 4.459, 28.534], [3.099, 3.582, 29.196], [3.099, 3.584, 25.906]]}, "superlattice_after_relaxing": {"cell_A": [[6.204, 0.0, 0.0], [-3.102, 5.373, 0.0], [0.0, 0.0, 30.458]], "symbols": ["Al", "N", "Al", "N", "Al", "N", "Al", "N", "Al", "N", "Al", "N", "Al", "N", "Al", "N", "Al", "N", "Al", "N", "Al", "N", "Al", "N", "Al", "N", "Al", "N", "Al", "N", "Al", "N", "Al", "N", "Al", "N", "Al", "N", "Al", "N", "Al", "N", "Al", "N", "Al", "N", "Al", "N", "Al", "N", "Ga", "N", "Ga", "N", "Ga", "N", "Ga", "N", "Al", "N", "Ga", "N", "Ga", "N", "Ga", "N", "Ga", "N", "Al", "N", "Ga", "N", "Ga", "N", "Ga", "N", "Al", "N", "Ga", "N", "Al", "N", "Ga", "N", "Ga", "N", "Al", "N", "Ga", "N", "Ga", "N", "Ga", "N", "Ga", "N"], "positions_A": [[0.0, 1.797, 1.238], [0.0, 1.794, 3.127], [1.551, 0.894, 3.724], [1.549, 0.897, 0.659], [-0.0, 1.79, 6.212], [-0.0, 1.79, 8.099], [1.551, 0.895, 8.697], [1.55, 0.895, 5.612], [0.0, 1.791, 11.179], [0.0, 1.79, 13.064], [1.546, 0.896, 13.671], [1.552, 0.895, 10.584], [-1.544, 4.474, 1.232], [-1.547, 4.476, 3.123], [-0.0, 3.582, 3.73], [-0.0, 3.577, 0.599], [-1.552, 4.477, 6.212], [-1.552, 4.477, 8.1], [-0.0, 3.582, 8.696], [0.0, 3.582, 5.616], [-1.55, 4.478, 11.183], [-1.549, 4.479, 13.071], [-0.0, 3.578, 13.667], [-0.0, 3.582, 10.583], [3.102, 1.79, 1.245], [3.102, 1.79, 3.13], [4.653, 0.894, 3.723], [4.655, 0.897, 0.661], [3.102, 1.791, 6.209], [3.102, 1.791, 8.098], [4.653, 0.895, 8.697], [4.654, 0.895, 5.612], [3.102, 1.789, 11.186], [3.102, 1.788, 13.076], [4.657, 0.896, 13.669], [4.652, 0.895, 10.584], [1.544, 4.473, 1.232], [1.547, 4.476, 3.123], [3.102, 3.582, 3.721], [3.102, 3.581, 0.667], [1.552, 4.477, 6.212], [1.552, 4.477, 8.1], [3.102, 3.581, 8.699], [3.102, 3.582, 5.61], [1.55, 4.478, 11.184], [1.549, 4.478, 13.071], [3.102, 3.583, 13.659], [3.102, 3.581, 10.588], [-0.001, 1.794, 16.208], [-0.003, 1.83, 18.113], [1.545, 0.901, 18.793], [1.514, 0.913, 15.562], [-0.0, 1.798, 21.373], [-0.0, 1.794, 23.315], [1.554, 0.9, 23.974], [1.584, 0.917, 20.743], [-1.549, 4.475, 16.218], [-1.521, 4.457, 18.174], [0.002, 3.576, 18.787], [-0.001, 3.542, 15.553], [-1.542, 4.475, 21.37], [-1.546, 4.478, 23.319], [0.007, 3.584, 23.976], [0.035, 3.599, 20.682], [3.103, 1.79, 16.202], [3.103, 1.793, 18.143], [4.657, 0.898, 18.802], [4.69, 0.914, 15.558], [3.105, 1.79, 21.374], [3.102, 1.787, 23.269], [4.65, 0.891, 23.963], [4.621, 0.878, 20.763], [1.548, 4.477, 16.213], [1.518, 4.459, 18.165], [3.098, 3.582, 18.815], [3.102, 3.585, 15.537], [1.545, 4.476, 21.359], [1.544, 4.478, 23.256], [3.093, 3.581, 23.947], [3.069, 3.562, 20.774], [-0.001, 1.794, 26.564], [-0.001, 1.832, 28.467], [1.542, 0.899, 29.158], [1.517, 0.915, 25.932], [-1.549, 4.476, 26.57], [-1.518, 4.458, 28.527], [-0.001, 3.574, 29.151], [0.003, 3.544, 25.927], [3.103, 1.791, 26.564], [3.103, 1.792, 28.507], [4.661, 0.9, 29.161], [4.688, 0.912, 25.925], [1.548, 4.477, 26.576], [1.517, 4.459, 28.531], [3.102, 3.584, 29.171], [3.099, 3.584, 25.899]]}, "run_times": ["r²SCAN+rVV10 relaxation of a strained layer in VASP, 2 runs (4 to 32 atoms): 98 to 1,080 s each on 16 vCPUs (AMD EPYC, Intel Xeon).", "r²SCAN and HSE06 levels of a strained layer in VASP, 2 runs (4 to 32 atoms): 66 to 4,783 s each on 16 vCPUs (AMD EPYC).", "r²SCAN levels of a strained layer, without and with spin–orbit coupling, in VASP, 2 runs (4 to 32 atoms): 37 to 847 s each on 16 vCPUs (AMD EPYC, Intel Xeon).", "r²SCAN relaxation of the superlattice in VASP, 2 runs (96 atoms): 483 to 728 s each on 60 vCPUs (AMD EPYC, Intel Xeon)."]}